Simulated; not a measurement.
{"formula": "SbO(AsO4)", "space_group": "C2/c", "property": "relaxed structure and formation energy", "method": {"name": "r²SCAN", "program": "dft", "known_error": "On oxides and halides in our tests, it missed measured formation enthalpies by 0.07 eV per atom and volumes by 1% on average. Its competing phases and elements may have used any of our builds. Put on one zero, their energies agreed within 0.13 meV per atom in nine of ten, but about one magnetic run in fifty ended in another state."}, "notes": ["A learned potential took the relaxation's first steps, and DFT finished it. No distortion of lower symmetry was looked for, except any that an order of spins or orbitals brings, so the crystal may be unstable against one.", "The values with spin–orbit coupling rest on a further run, with no atom moved. All the others leave it out.", "The hull is built from a list of measured and predicted phases of these elements, in the same method. Most of those were relaxed by a learned potential and then loosely by DFT, which in a few left the potential's cell as it was.", "A label such as O1 counts that element's sites, in the structure's order.", "The formation energy is relative to rhombohedral Sb, black As (not its usual form) and O₂ molecules.", "The gap in r²SCAN is typically 20 to 30% too narrow, by our tests."], "structure": {"cell": {"a": 6.75, "b": 8.569, "c": 7.14, "beta": 114.5}, "sites": [["Sb", "4a", 0, 0, 0], ["As", "4e", 0, 0.3209, 0.25], ["O", "4e", 0, 0.9178, 0.25], ["O", "8f", 0.1112, 0.2089, 0.1239], ["O", "8f", 0.1908, 0.4342, 0.4252]], "relaxed_in": "r²SCAN", "before_relaxation": {"source": "a calculated one from the Open Quantum Materials Database", "space_group": "C2/c", "cell": {"a": 6.703, "b": 8.437, "c": 7.101, "beta": 113.97}, "sites": [["Sb", "4a", 0, 0, 0], ["As", "4e", 0, 0.3245, 0.25], ["O", "4e", 0, 0.9079, 0.25], ["O", "8f", 0.1238, 0.21, 0.1291], ["O", "8f", 0.1881, 0.4389, 0.4359]]}}, "values": {"formation_energy_eV_per_atom": -1.379, "energy_above_hull_meV_per_atom": 9, "cohesive_energy_eV_per_atom": 4.18, "band_gap_eV": 2.87, "gap_is_direct": true, "least_direct_gap_eV": 2.87, "density_g_per_cm3": 4.89, "volume_Å3_per_atom": 13.42, "magnetic_order": "none", "formation_energy_with_spin_orbit_eV_per_atom": -1.373, "band_gap_with_spin_orbit_eV": 2.87, "least_direct_gap_with_spin_orbit_eV": 2.87, "dimensions_of_bonding": 3, "is_polar": false, "nearest_neighbours_Å": {"As–O": 1.68, "Sb–O": 1.92}, "neighbours": {"Sb": "6 O (2 at 1.92, 2 at 2.00 and 2 at 2.01 Å) [SbO₆ octahedron, angles 86 to 94°]", "As": "4 O (2 at 1.68 and 2 at 1.69 Å) [AsO₄ tetrahedron]", "O1": "2 Sb at 1.92 Å (137° apart)", "O2": "1 As at 1.69 Å and 1 Sb at 2.00 Å (As–O–Sb 125°)", "O3": "1 As at 1.68 Å and 1 Sb at 2.01 Å (As–O–Sb 139°)"}, "shortest_distances_of_other_pairs_Å": {"Sb–Sb": 3.57}, "lowest_mixture_of_other_formulas": [{"formula": "Sb2O5", "space_group": "C2/c", "share_of_atoms": 0.5, "formation_energy_eV_per_atom": -1.415}, {"formula": "As2O5", "space_group": "P2_12_12_1", "share_of_atoms": 0.5, "formation_energy_eV_per_atom": -1.209, "structure_is_from": "the Materials Project"}], "energy_above_that_mixture_meV_per_atom": -67}, "measured": ["Measured on SbAsO5 (P212121): volume 14.04 Å³/atom (diffraction)."], "notes_on_the_results": {"notes": ["Through its 6 O, Sb shares corners with 2 Sb (Sb–O–Sb 137°) and 4 As. Through its 4 O, As shares corners with 4 Sb.", "The crystal lies 9 meV per atom above another structure of this formula, one from the Materials Project in space group P2_12_12_1. That structure has a formation energy of −1.389 eV per atom and 14.3 Å³ per atom, and is listed with 28 atoms in its primitive cell. On its own mesh of k-points, that structure's gap is 2.8 eV in r²SCAN. The Materials Project or the COD lists a sample in that space group.", "The relaxed crystal is itself among the listed phases, one built by analogy with a form of SbPO₅.", "No moments survive from a start with parallel spins.", "The band gap is direct, at Γ."]}, "run_times": {"relaxation_and_ground_state": ["The learned potential PET-MAD, first guess at the structure, which DFT may not use (14 atoms): 16 s on 4 vCPUs (Intel Xeon).", "r²SCAN single point, 2 runs (14 atoms): 8 s (36 k-points) and 13 s (48 k-points, spin-polarised) on 4 vCPUs (AMD EPYC).", "r²SCAN single point (14 atoms, 245 k-points): 8 s on 16 vCPUs (AMD EPYC).", "r²SCAN relaxation (14 atoms, 48 k-points, 6 steps): 12 s on 4 vCPUs (AMD EPYC).", "r²SCAN single point with band energies (14 atoms, 48 k-points, bands at 107 k-points): 9 s on 16 vCPUs (AMD EPYC).", "r²SCAN single point with band energies (14 atoms, 48 k-points, bands at 5 k-points): 10 s on 4 vCPUs (AMD EPYC).", "r²SCAN+SOC single point with band energies (14 atoms, 36 k-points, bands at 10 k-points): 11 s on 16 vCPUs (AMD EPYC).", "Together these used 11 vCPU-minutes."]}}